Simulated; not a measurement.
{"material": "amorphous SiO₂/largely crystalline HfO₂ with an oxide layer of 75% Rb and 25% Mg", "family": "dipole layers between amorphous silica and largely crystalline hafnia", "design": {"dopant": "Rb", "codopant": "Mg", "share": 25}, "added_cations_1e14_per_cm2": {"Mg": 1.81, "Rb": 5.44}, "method": "Learned potentials made this structure. NEP89 quenched the two films, and PET-MAD relaxed them, and then, with every mass set to 25 u, melted the middle of the stack at 5000 K, held it at 3200 K for 4.5 ps, cooled it to 1400 K in 9 ps and then to 100 K, and relaxed it. r²SCAN at 500 eV (PAW, Γ point, dipole correction) then relaxed it for up to 12 steps, towards 0.12 eV/Å. Atoms tagged 0 stayed where the potentials put them, and those tagged 2 moved as one body. The undoped stacks' and crystalline oxides' values were calculated beforehand in the DFT code, with the same PAW files. A threshold shift is the vacuum step of a blank, which is the same stack with a layer of HfO₂, less this stack's.", "check_against_measurements": "This method missed its check: for six elements, differences between mean shifts were 0.32 V off, where 0.25 was allowed and predicting no change gives 0.44. That supports a large change's direction, and not its size. The other quantities are unchecked. No measured shift was compared for Rb.", "limits": "There is no silicon channel, gate metal or fixed charge, and the layer was put at the interface by hand. The potentials have no explicit long-range electrostatics. PET-MAD's energies favour large dipoles more than r²SCAN's do, so it probably exaggerates differences between layers. The slab's free faces can set its gap. The melt's height is fixed by an assumed volume for each oxide, which the added thickness mostly repeats.", "note": "This is one small glass. Its step scatters from glass to glass by 0.6 to 1.2 V, depending on the layer, so only the mean of many is a prediction. A state's shares are as the DFT code divides it among the atoms, and another division would give other shares.", "zero_of_the_shifts": "The blank only adds HfO₂ to HfO₂, which should shift nothing, yet its vacuum step lies 0.26 ± 0.05 V from that of the stack with no layer, for an unknown cause. So the zero of these shifts is unsure by about that much, and those from the blank were mostly more negative than the measured ones.", "threshold_shift_of_all_cells_V": {"mean": -1.719, "standard_error": 0.12, "cells": 122, "mean_from_the_stack_with_no_layer": -1.463}, "r2SCAN": {"vacuum_step_hafnia_less_silica_eV": -0.576, "slab_gap_eV": 3.961, "highest_filled_state_shares": {"O": 0.95, "Si": 0.02, "Hf": 0.02, "Rb": 0.01, "Mg": 0.01}, "lowest_empty_state_shares": {"O": 0.54, "Si": 0.05, "Hf": 0.14, "Rb": 0.25, "Mg": 0.02}, "threshold_shift_V": -0.72, "largest_force_left_eV_per_angstrom": 0.106, "dopants": {"Mg": {"effective_coordination_number": 4.34, "oxygen_bond_angstrom": 2.017, "share_of_its_oxygens_on_Si": 0.5, "share_of_its_oxygens_on_Hf": 0.5}, "Rb": {"effective_coordination_number": 5.09, "oxygen_bond_angstrom": 2.92, "share_of_its_oxygens_on_Si": 0.72, "share_of_its_oxygens_on_Hf": 0.28}}, "Si_O_Si_bridges": 46, "oxygens_on_one_Si": 5, "O_O_bonds": 0}, "structure_from_the_learned_potentials": {"cell_angstrom": [10.5, 10.5, 29.0], "elements": "O O Si O O O O Si O O O Si O O O Si O Si Si O O O O O O O Si O Si Si O O O Si O O Si O Si O Si O O O O Si O O Si O Si O O O O Si O O Si O O Si Si O O Si Si O Si Si O O O O Hf O O O O O O O O O Hf Hf O Hf Hf O O Hf O Hf O O O Hf O Hf Hf O O O O O O Hf Hf O O O Hf Hf O O Hf O Hf O O Hf O O O Hf O O O O Hf Hf O Hf O O O Hf O O O O Hf Hf Rb Rb Rb Rb O O O O Rb Rb Mg Mg O", "tags": "1000100110000110010010110010011010101111100110011111001110000100111100112212111222122212111221121121212122212211121212112222122111122211211121211111111111111", "positions_angstrom": [[6.471, 9.17, 9.852], [10.329, 9.98, 5.425], [3.38, 1.358, 6.128], [6.757, 5.049, 8.322], [0.692, 9.236, 9.958], [6.169, 8.656, 5.625], [4.841, 9.188, 7.807], [3.767, 8.49, 11.798], [5.534, 5.147, 13.259], [3.032, 5.545, 5.2], [8.821, 7.913, 5.501], [7.364, 7.682, 6.168], [7.902, 3.769, 6.353], [8.364, 7.446, 10.226], [2.878, 2.15, 10.164], [0.332, 0.782, 6.243], [10.494, 8.426, 7.533], [4.122, 2.107, 9.124], [10.331, 9.633, 8.622], [9.469, 2.91, 8.349], [9.105, 5.204, 10.05], [4.723, 3.605, 8.949], [5.717, 5.486, 10.602], [5.141, 0.875, 9.524], [10.488, 4.592, 6.645], [1.016, 7.548, 5.234], [9.894, 3.854, 9.645], [3.54, 8.05, 5.862], [9.413, 3.357, 6.788], [6.01, 6.118, 12.058], [9.909, 5.219, 12.402], [0.295, 0.471, 7.847], [10.18, 3.006, 11.013], [10.304, 8.426, 5.903], [4.965, 7.442, 12.144], [1.853, 0.997, 5.808], [0.832, 8.563, 11.442], [7.617, 6.374, 12.294], [2.9, 2.701, 11.686], [6.12, 2.636, 14.012], [2.187, 0.007, 13.323], [9.912, 2.078, 5.921], [6.963, 6.157, 5.865], [7.128, 3.193, 10.241], [0.846, 4.554, 9.103], [3.625, 4.202, 5.966], [1.872, 6.428, 7.365], [2.29, 7.785, 11.611], [7.788, 8.476, 9.207], [3.977, 9.177, 10.346], [6.181, 4.228, 9.6], [2.422, 1.498, 12.685], [3.558, 1.579, 7.735], [3.666, 2.724, 5.276], [4.446, 3.09, 11.949], [5.081, 9.763, 9.311], [3.54, 9.592, 12.988], [4.324, 0.111, 5.661], [2.386, 6.914, 5.882], [5.187, 4.408, 6.334], [7.48, 7.823, 7.768], [9.04, 6.309, 11.301], [4.714, 9.126, 6.206], [2.556, 3.998, 7.19], [0.928, 9.743, 12.589], [0.277, 3.836, 12.353], [4.957, 3.57, 13.485], [1.886, 3.965, 11.871], [6.7, 4.818, 6.711], [1.29, 4.928, 7.601], [10.156, 7.542, 11.805], [8.781, 9.765, 9.03], [6.348, 5.684, 23.736], [1.098, 8.438, 21.975], [2.836, 3.273, 18.298], [1.09, 5.71, 21.784], [9.802, 1.777, 20.098], [1.163, 7.253, 18.049], [8.433, 7.222, 17.845], [4.602, 8.44, 21.963], [4.6, 0.465, 21.778], [6.348, 0.434, 23.731], [1.111, 9.763, 18.046], [2.846, 5.685, 23.73], [9.851, 9.558, 22.273], [8.096, 1.721, 23.368], [2.82, 4.57, 20.161], [8.097, 6.97, 23.365], [0.994, 0.647, 19.663], [4.404, 7.376, 17.933], [2.73, 1.785, 19.682], [4.598, 1.723, 23.362], [4.597, 3.188, 21.973], [4.458, 0.58, 19.51], [6.36, 4.45, 20.031], [9.848, 8.123, 23.8], [6.298, 10.251, 19.956], [8.154, 0.501, 19.524], [6.346, 8.125, 23.787], [4.542, 5.973, 19.655], [4.598, 6.975, 23.357], [6.364, 5.284, 16.764], [6.346, 2.875, 23.797], [7.858, 2.163, 18.38], [1.094, 3.186, 21.972], [9.845, 5.681, 23.736], [8.104, 8.435, 21.975], [8.21, 5.966, 19.634], [9.843, 4.305, 22.265], [9.844, 2.873, 23.793], [2.738, 2.442, 16.54], [9.902, 4.536, 20.183], [9.802, 3.174, 18.659], [2.844, 4.306, 22.265], [9.895, 9.725, 20.129], [2.851, 8.124, 23.786], [2.783, 8.475, 18.509], [9.851, 0.432, 23.744], [9.926, 8.472, 18.463], [6.427, 8.23, 15.69], [2.845, 2.874, 23.792], [2.851, 9.557, 22.262], [8.103, 0.459, 21.787], [4.599, 5.71, 21.78], [0.659, 1.794, 17.977], [1.096, 1.721, 23.364], [2.852, 0.433, 23.729], [3.585, 3.719, 14.283], [2.8, 9.752, 20.141], [1.068, 4.383, 18.22], [6.375, 3.736, 18.17], [6.348, 4.306, 22.267], [8.094, 3.181, 21.973], [1.095, 6.972, 23.364], [8.598, 9.914, 17.958], [3.758, 10.191, 17.806], [8.095, 5.709, 21.784], [1.147, 5.852, 19.664], [4.366, 4.618, 18.158], [2.853, 7.079, 19.991], [1.093, 0.463, 21.784], [5.074, 2.149, 18.451], [6.354, 9.558, 22.262], [6.436, 7.198, 17.254], [8.166, 4.388, 14.607], [5.539, 0.46, 15.737], [3.707, 6.155, 15.358], [7.244, 1.212, 11.721], [6.402, 6.913, 19.49], [9.901, 7.063, 19.949], [8.363, 4.57, 18.173], [1.958, 0.323, 14.867], [8.738, 8.35, 14.303], [3.134, 5.8, 9.951], [2.027, 0.629, 16.812], [2.051, 2.622, 14.674], [0.313, 3.132, 13.786]]}, "structure_after_r2SCAN": {"cell_angstrom": [10.5, 10.5, 29.0], "elements": "O O Si O O O O Si O O O Si O O O Si O Si Si O O O O O O O Si O Si Si O O O Si O O Si O Si O Si O O O O Si O O Si O Si O O O O Si O O Si O O Si Si O O Si Si O Si Si O O O O Hf O O O O O O O O O Hf Hf O Hf Hf O O Hf O Hf O O O Hf O Hf Hf O O O O O O Hf Hf O O O Hf Hf O O Hf O Hf O O Hf O O O Hf O O O O Hf Hf O Hf O O O Hf O O O O Hf Hf Rb Rb Rb Rb O O O O Rb Rb Mg Mg O", "tags": "1000100110000110010010110010011010101111100110011111001110000100111100112212111222122212111221121121212122212211121212112222122111122211211121211111111111111", "positions_angstrom": [[6.467, 9.204, 9.842], [10.329, 9.98, 5.425], [3.38, 1.358, 6.128], [6.757, 5.049, 8.322], [0.71, 9.197, 9.925], [6.169, 8.656, 5.625], [4.841, 9.188, 7.807], [3.744, 8.445, 11.767], [5.476, 5.067, 13.216], [3.032, 5.545, 5.2], [8.821, 7.913, 5.501], [7.364, 7.682, 6.168], [7.902, 3.769, 6.353], [8.3, 7.446, 10.248], [2.804, 2.195, 10.106], [0.332, 0.782, 6.243], [10.494, 8.426, 7.533], [4.096, 2.115, 9.129], [10.331, 9.633, 8.622], [9.469, 2.91, 8.349], [9.103, 5.222, 10.032], [4.723, 3.605, 8.949], [5.715, 5.458, 10.588], [5.086, 0.871, 9.558], [10.488, 4.592, 6.645], [1.016, 7.548, 5.234], [9.882, 3.868, 9.63], [3.54, 8.05, 5.862], [9.413, 3.357, 6.788], [5.981, 6.068, 12.055], [9.866, 5.196, 12.397], [0.295, 0.471, 7.847], [10.153, 2.997, 10.982], [10.304, 8.426, 5.903], [4.931, 7.391, 12.129], [1.853, 0.997, 5.808], [0.813, 8.512, 11.402], [7.581, 6.338, 12.302], [2.85, 2.69, 11.648], [6.143, 2.54, 13.894], [2.135, -0.034, 13.233], [9.912, 2.078, 5.921], [6.963, 6.157, 5.865], [7.144, 3.173, 10.211], [0.842, 4.557, 9.1], [3.625, 4.202, 5.966], [1.872, 6.428, 7.365], [2.268, 7.732, 11.585], [7.773, 8.48, 9.211], [3.963, 9.114, 10.311], [6.183, 4.209, 9.59], [2.362, 1.456, 12.598], [3.558, 1.579, 7.735], [3.666, 2.724, 5.276], [4.402, 3.064, 11.877], [5.063, 9.764, 9.312], [3.501, 9.568, 12.927], [4.324, 0.111, 5.661], [2.386, 6.914, 5.882], [5.187, 4.408, 6.334], [7.48, 7.823, 7.768], [9.003, 6.296, 11.303], [4.714, 9.126, 6.206], [2.556, 3.998, 7.19], [0.88, 9.719, 12.5], [0.219, 3.813, 12.332], [4.955, 3.468, 13.418], [1.843, 3.956, 11.892], [6.7, 4.818, 6.711], [1.29, 4.928, 7.601], [10.132, 7.51, 11.779], [8.787, 9.759, 9.049], [5.812, 5.59, 23.544], [0.562, 8.344, 21.783], [2.348, 3.195, 18.198], [0.553, 5.617, 21.592], [9.274, 1.675, 19.905], [0.621, 7.152, 17.858], [7.916, 7.111, 17.648], [4.066, 8.346, 21.772], [4.064, 0.371, 21.587], [5.812, 0.34, 23.539], [0.593, 9.665, 17.843], [2.309, 5.592, 23.538], [9.314, 9.464, 22.081], [7.56, 1.627, 23.176], [2.291, 4.488, 19.979], [7.56, 6.876, 23.174], [0.466, 0.543, 19.475], [3.882, 7.28, 17.73], [2.197, 1.676, 19.53], [4.062, 1.629, 23.17], [4.06, 3.095, 21.781], [3.931, 0.477, 19.35], [5.861, 4.372, 19.835], [9.311, 8.029, 23.608], [5.774, 10.147, 19.777], [7.621, 0.396, 19.326], [5.809, 8.032, 23.595], [4.026, 5.903, 19.469], [4.061, 6.881, 23.165], [5.854, 5.212, 16.581], [5.809, 2.781, 23.605], [7.324, 2.05, 18.187], [0.557, 3.092, 21.78], [9.309, 5.587, 23.544], [7.568, 8.341, 21.783], [7.68, 5.858, 19.439], [9.307, 4.211, 22.074], [9.308, 2.779, 23.601], [2.309, 2.38, 16.444], [9.36, 4.439, 19.988], [9.281, 3.063, 18.477], [2.308, 4.212, 22.074], [9.36, 9.627, 19.932], [2.315, 8.031, 23.595], [2.259, 8.374, 18.311], [9.315, 0.339, 23.553], [9.398, 8.369, 18.285], [5.932, 8.131, 15.489], [2.309, 2.78, 23.601], [2.314, 9.464, 22.07], [7.567, 0.365, 21.596], [4.063, 5.616, 21.588], [0.16, 1.695, 17.794], [0.56, 1.628, 23.173], [2.316, 0.34, 23.537], [3.595, 3.521, 14.254], [2.264, 9.643, 19.949], [0.549, 4.28, 18.058], [5.853, 3.639, 17.976], [5.812, 4.213, 22.075], [7.558, 3.088, 21.781], [0.558, 6.878, 23.172], [8.066, 9.81, 17.758], [3.261, 10.096, 17.642], [7.559, 5.616, 21.592], [0.608, 5.762, 19.474], [3.87, 4.534, 18.002], [2.32, 6.988, 19.788], [0.557, 0.369, 21.592], [4.55, 2.068, 18.344], [5.818, 9.464, 22.07], [5.917, 7.114, 17.067], [8.087, 4.36, 14.718], [5.136, 0.395, 15.621], [3.406, 6.086, 15.038], [7.504, 1.189, 11.659], [5.882, 6.839, 19.298], [9.365, 6.969, 19.767], [7.849, 4.459, 17.968], [1.859, 0.247, 14.763], [8.318, 8.382, 14.327], [3.139, 5.748, 9.956], [1.599, 0.563, 16.683], [1.955, 2.542, 14.562], [0.217, 3.073, 13.739]]}, "run_times": ["melt and quench of 2 cells with the learned potential PET-MAD, 64 runs (157 atoms): 2,213 to 6,063 s each on 4 vCPUs (AMD EPYC, Intel Xeon).", "r²SCAN relaxation, 122 runs (157 atoms): 121 to 1,077 s each on 16 vCPUs (AMD EPYC, Intel Xeon).", "HSE06 single point, 4 runs (157 atoms): 434 to 821 s each on 16 vCPUs (AMD EPYC, Intel Xeon)."]}